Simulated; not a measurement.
{"formula": "MgTiO3", "space_group": "R-3", "property": "a first look at the mean thermal expansion and, from orthorhombic up, each axis's", "method": {"name": "quasi-harmonic phonons in a learned potential, starting from the crystal as relaxed in r²SCAN", "program": "the learned potential PET-OMat", "settings": {"potential": "PET-OMat"}, "run_in": "PET-OMat", "by_quantity": ["bulk modulus: PET-OMat, Reuss's bound at 300 K, on a structure that the potential relaxed and DFT didn't", "Grüneisen parameter: PET-OMat, quasi-harmonic to first order, on a structure that the potential relaxed and DFT didn't, at 300 K", "heat capacity: PET-OMat, quasi-harmonic to first order, at constant pressure, on a structure that the potential relaxed and DFT didn't, at 300 K", "linear thermal expansion: PET-OMat, quasi-harmonic to first order, on a structure that the potential relaxed and DFT didn't, at 300 K; a mean over directions", "mean linear thermal expansion: PET-OMat, quasi-harmonic to first order, on a structure that the potential relaxed and DFT didn't; a mean over directions"], "in_general": "The potential, not DFT, relaxes the crystal, whose phonons are calculated with it pulled and pushed. Grüneisen's relation gives the expansion, at the volume of 0 K. A potential's phonons can change erratically with strain. Which axis expands most is often wrong. The potential gives the forces and stresses. Our own scripts relax the crystal and take its compliance and force constants by finite differences, phonopy interpolates those, and the scripts sum over the modes.", "caveats": ["This first-order formula was chosen here over the full quasi-harmonic one because it matched measured expansions better, and this crystal may have been among those compared."]}, "caution": "Some of these results are doubtful; see the notes after them.", "structure": {"cell": {"a": 5.054, "c": 13.879}, "sites": [["Mg", "6c", 0, 0, 0.1454], ["Ti", "6c", 0, 0, 0.356], ["O", "18f", 0.0177, 0.3717, 0.92]], "relaxed_in": "r²SCAN", "starting_structure": "a measured one from the Crystallography Open Database"}, "values": {"mean_linear_thermal_expansion_at_300_K_by_a_learned_potential_in_10⁻⁶/K": 10.3, "mean_linear_thermal_expansion_from_300_to_1000_K_by_a_learned_potential_in_10⁻⁶/K": 12.2, "mean_Grüneisen_parameter_at_300_K_by_a_learned_potential": 1.59, "thermal_pressure_coefficient_at_300_K_by_a_learned_potential_in_MPa/K": 4.69, "Reuss_bulk_modulus_at_300_K_by_a_learned_potential_in_GPa": "148.7 (and 156.5 at 0 K without vibrations)", "heat_capacity_at_constant_pressure_at_300_K_by_a_learned_potential_in_J/(K·mol_of_atoms)": 19.1, "thermal_expansion_along_a_at_300_K_by_a_learned_potential_in_10⁻⁶/K": 7.7, "thermal_expansion_along_b_at_300_K_by_a_learned_potential_in_10⁻⁶/K": 7.7, "thermal_expansion_along_c_at_300_K_by_a_learned_potential_in_10⁻⁶/K": 15.6}, "notes_on_the_results": {"notes": ["Thermal expansion, quasi-harmonic to first order, in the learned potential PET-OMat, which learned PBE. The potential itself relaxed the crystal, to 10.55 Å³ per atom, and every value here is for that structure, which DFT didn't relax. The phonons are on a dense mesh, with the crystal pulled and pushed a little. The axes are those of its cell in R-3, with a = 5.10 and c = 14.03 Å. The values along them are very unsure: the length of our pulls alone can part two equivalent directions by 10 × 10⁻⁶/K, as it did when hcp Zr was treated as orthorhombic. It leaves out electrons, spins, defects, melting and other changes of phase, and any anharmonicity beyond the modes' shift with strain.", "At 300 K the mean linear coefficient is 10.3 × 10⁻⁶/K: 7.7 across c and 15.6 along c. The mean coefficient is 3.3 at 100 K, 8.0 at 200 K, 11.4 at 400 K, 12.0 at 500 K, 12.6 at 700 K and 12.9 at 1000 K, and averages 12.2 from 300 to 1000 K. The modes and the stiffness are kept as at 0 K, so a real crystal's coefficient usually rises further when hot.", "At 300 K the coefficient is the mean Grüneisen parameter, 1.59, times the heat capacity, 2.94 J/(K cm³), over three times the bulk modulus, 151.2 GPa by Reuss's bound, all at the volume that zero-point motion gives at 0 K. The first two multiply to the thermal pressure coefficient, by which the pressure rises at fixed volume: 4.69 MPa/K.", "The lowest third of the modes, at 211 cm⁻¹ on average and with 37% of their kinetic energy on O, have a Grüneisen parameter of 1.58, and add 4.1 × 10⁻⁶/K to the mean coefficient. For the middle third (348 cm⁻¹, 60% on O) those are 1.80 and 4.1, and for the highest (569 cm⁻¹, 82% on O) 1.32 and 2.1.", "If the cell were held, the thermal pressure would grow by 4.48 across c and 4.93 along c, in MPa/K. The compliances that turn that into strain, at the volume of 0 K, are S₁₁ + S₁₂ = 2.67, S₁₃ = −0.87 and S₃₃ = 4.76 per TPa.", "Zero-point motion changes the static crystal's volume by +1.00%, and warming to 300 K by a further +0.49%. That takes the bulk modulus from the static crystal's 156.5 GPa to 148.7. The heat capacity at 300 K is 18.9 J/(K·mol of atoms) at constant volume, and 19.1 at constant pressure."], "on_the_method": {"caveats": ["The phonons are on a dense mesh, with the crystal pulled and pushed a little. The axes are those of its cell in R-3, with a = 5.10 and c = 14.03 Å. The values along them are very unsure: the length of our pulls alone can part two equivalent directions by 10 × 10⁻⁶/K, as it did when hcp Zr was treated as orthorhombic. It leaves out electrons, spins, defects, melting and other changes of phase, and any anharmonicity beyond the modes' shift with strain."]}}, "run_times": {"this_calculation": ["The learned potential PET-OMat, relaxation (10 atoms): 9 s on 4 vCPUs (AMD EPYC).", "The learned potential PET-OMat, relaxation, and quasi-harmonic phonons in supercells (10-atom unit cell): 52 s on 4 vCPUs (AMD EPYC).", "Together these used 4.1 vCPU-minutes."]}}